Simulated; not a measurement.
{"formula": "CaLaY2In4", "space_group": "R-3m", "property": "plasma frequency and Fermi velocity", "method": {"name": "r²SCAN", "program": "The DFT code and BoltzTraP2 26.3.1", "known_error": "In our tests on 28 metals, its plasma frequencies missed the measured ones by 13% in the median and were mostly too high, most of all in the magnets Fe and FeSn, at 1.7 and 2.6 times the measured."}, "notes": ["BoltzTraP2 interpolated the bands from 663 irreducible k-points. The sums over the Fermi surface are at 300 K, without spin–orbit coupling. The plasma frequency is Drude's, unscreened. All electrons are taken to have one mean free path λ, which isn't calculated. Correlations that make electrons heavier are left out."], "values": {"plasma_frequency_eV": 3.5, "rms_fermi_velocity_1e5_m_per_s": 5.19, "resistivity_times_mean_free_path_1e-16_ohm_m2": 23.2, "lowest_plasma_frequency_eV": 3.36, "highest_plasma_frequency_eV": 3.76, "resistivity_times_mean_free_path_along_best_axis_1e-16_ohm_m2": 18.9, "resistivity_times_mean_free_path_along_worst_axis_1e-16_ohm_m2": 26.2}, "structure": {"cell": {"a": 5.404, "c": 26.688}, "sites": [["Ca", "3a", 0, 0, 0], ["La", "3b", 0, 0, 0.5], ["Y", "6c", 0, 0, 0.252], ["In", "6c", 0, 0, 0.1238], ["In", "6c", 0, 0, 0.3736]], "relaxed_in": "r²SCAN", "starting_structure": "a calculated one from the Alexandria database"}, "ground_state": {"method": "r²SCAN", "program": "dft", "energy_above_hull_meV_per_atom": 30, "magnetic_order": "none"}, "notes_on_the_results": {"notes": ["The plasma frequency is 3.36 eV in the ab plane and 3.76 along c, with a root mean square of 3.50. On their own k-mesh, these sums have 0.49 states per eV and atom at the Fermi level.", "The resistivity times λ is 26.2 × 10⁻¹⁶ Ω m² in the ab plane and 18.9 along c, with a harmonic mean of 23.2."]}, "run_times": {"this_property": ["r²SCAN single point with band energies (8 atoms, 242 k-points, bands at 48 k-points): 12 s on 4 vCPUs (AMD EPYC).", "r²SCAN single point with band energies, 6 runs (8 atoms, 242 k-points): from 8 s (bands at 98 k-points) to 21 s (bands at 320 k-points) on 16 vCPUs (AMD EPYC), summing to 98 s.", "BoltzTraP2, band interpolation and Boltzmann transport, 4 runs (8 atoms, 6 bands): from 3 s (48 irreducible k-points) to 7 s (663 irreducible k-points) on 4 vCPUs (AMD EPYC), summing to 19 s.", "Together these used 28 vCPU-minutes."]}}